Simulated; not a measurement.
{"formula": "Sr3Cu2Si3", "space_group": "Cmcm", "property": "plasma frequency and Fermi velocity", "method": {"name": "r²SCAN", "program": "The DFT code and BoltzTraP2 26.3.1", "known_error": "In our tests on 28 metals, its plasma frequencies missed the measured ones by 13% in the median and were mostly too high, most of all in the magnets Fe and FeSn, at 1.7 and 2.6 times the measured."}, "notes": ["BoltzTraP2 interpolated the bands from 723 irreducible k-points. The sums over the Fermi surface are at 300 K, without spin–orbit coupling. The plasma frequency is Drude's, unscreened. All electrons are taken to have one mean free path λ, which isn't calculated. Correlations that make electrons heavier are left out."], "structure": {"cell": {"a": 4.151, "b": 11.539, "c": 15.914}, "sites": [["Sr", "4c", 0, 0.0424, 0.25], ["Sr", "8f", 0, 0.3427, 0.0945], ["Cu", "8f", 0, 0.3689, 0.6186], ["Si", "4c", 0, 0.7496, 0.25], ["Si", "8f", 0, 0.0681, 0.0546]], "relaxed_in": "r²SCAN", "starting_structure": "a calculated one from the Alexandria database"}, "values": {"plasma_frequency_eV": 2.54, "rms_fermi_velocity_1e5_m_per_s": 3.38, "resistivity_times_mean_free_path_1e-16_ohm_m2": 28.6, "lowest_plasma_frequency_eV": 1.33, "highest_plasma_frequency_eV": 3.78, "resistivity_times_mean_free_path_along_best_axis_1e-16_ohm_m2": 15.0, "resistivity_times_mean_free_path_along_worst_axis_1e-16_ohm_m2": 75.5}, "ground_state": {"method": "r²SCAN", "program": "dft", "energy_above_hull_meV_per_atom": 59, "magnetic_order": "none"}, "notes_on_the_results": {"notes": ["The plasma frequency is 3.78 eV along a, 1.81 along b and 1.33 along c, with a root mean square of 2.54. On their own k-mesh, these sums have 0.52 states per eV and atom at the Fermi level.", "The resistivity times λ is 15.0 × 10⁻¹⁶ Ω m² along a, 40.4 along b and 75.5 along c, with a harmonic mean of 28.6."]}, "run_times": {"this_property": ["r²SCAN single point with band energies, 7 runs (16 atoms, 180 k-points): from 15 s (bands at 50 k-points) to 48 s (bands at 320 k-points) on 16 vCPUs (AMD EPYC), summing to 4.3 min.", "BoltzTraP2, band interpolation and Boltzmann transport, 4 runs (16 atoms): from 5 s (10 bands, 50 irreducible k-points) to 8 s (10 bands, 723 irreducible k-points) on 4 vCPUs (AMD EPYC), summing to 23 s.", "Together these used 71 vCPU-minutes."]}}